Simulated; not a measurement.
{"formula": "Sc2Ni4AlSi3", "space_group": "P-4m2", "property": "optical response and colour of a metal", "method": {"name": "r²SCAN", "program": "dft", "known_error": "In our tests on 21 metals, its reflectance near 633 nm missed the measured one by 4 percentage points in the median, but by 19 to 28 in copper, TiN and AuAl₂, and in an earlier test by 38 in VN."}, "notes": ["The spectrum is that of independent particles, without local fields or spin–orbit coupling. The free electrons' damping isn't calculated, but taken as 0.1 eV. The transitions between bands are smeared by 0.1 eV, and their lifetimes, which would smooth peaks and dips, are left out.", "A reflectance is a flat surface's at normal incidence, and the colour is that of its mirror reflection in daylight. They and ε are means over polarisations. The film is free-standing and has that mean ε, and the sunlight is AM1.5G. The sphere is far smaller than the wavelength, and a value for a range is a mean over photon energy.", "The lowest plasmon is taken as the first energy at which ε₁ rises through zero with an ε₂ under 2, or under 5 if that zero is sharp. The strongest peak of energy loss can lie far higher. Over 8 eV ε₁ often grazes zero, so the plasmon can be many eV wide, and another zero could have counted. Its energy hasn't been tested against measurement."], "values": {"unscreened_plasma_energy_of_free_electrons_eV": 4.73, "least_unscreened_plasma_energy_over_polarisations_eV": 4.07, "polarisation_of_plasmon_and_onset": "across c", "lowest_plasmon_eV": 17.89, "interband_onset_eV": null, "reflectance_percent": {"450 nm": 42, "550 nm": 44, "633 nm": 46, "650 nm": 49}, "permittivity_at_633_nm": {"ε1": -0.43, "ε2": 11}, "interband_ε2": {"0.5 eV": 61, "0.75 eV": 40, "1 eV": 28, "1.25 eV": 17, "1.5 eV": 12, "2 eV": 11, "3 eV": 11, "5 eV": 8.2}, "plasmonic_quality_−ε1/ε2_at_633_nm": 0.04, "colour_CIELAB": {"L*": 72, "a*": 0, "b*": 2, "C*": 2}, "sunlight_absorbed_by_an_opaque_piece_percent": 41, "daylight_through_a_10_nm_film_percent": 35, "width_of_hyperbolic_range_eV": 0.0, "absorption_of_a_small_sphere_in_water_um2_per_um3": {"400 to 700 nm": 19, "700 to 1350 nm": 7.3}, "mean_interband_ε2_from_800_to_2500_nm": 29}, "structure": {"cell": {"a": 3.798, "c": 9.639}, "sites": [["Sc", "2g", 0, 0.5, 0.2464], ["Ni", "1a", 0, 0, 0], ["Ni", "1b", 0.5, 0.5, 0], ["Ni", "2g", 0, 0.5, 0.6404], ["Al", "1c", 0.5, 0.5, 0.5], ["Si", "1d", 0, 0, 0.5], ["Si", "2g", 0, 0.5, 0.8689]], "relaxed_in": "r²SCAN", "starting_structure": "a calculated one from the Alexandria database"}, "ground_state": {"method": "r²SCAN", "program": "dft", "energy_above_hull_meV_per_atom": 34, "magnetic_order": "none"}, "notes_on_the_results": {"notes": ["The free electrons' plasma energy is 4.73 eV (5.0 across c and 4.1 along c). The plasmon is given for light polarised across c, where the crystal conducts best. That polarisation's ε₁ first rises through zero at 1.89 eV, but with an ε₂ of 12 that is too damped to count as a plasmon. The lowest zero that is sharp, or has little loss, is the plasmon at 17.89 eV.", "For light polarised across c, the ε₂ of the transitions between bands is already over 1 at 0.3 eV, the lowest energy that is looked at, so no onset is given. A clear window, in which it stays under 1 just above the plasmon, is looked for only where the plasmon lies under 5 eV.", "At 633 nm, by axis, ε is 1.1 + 13i across c and −3.5 + 7.8i along c. Depending on the polarisation, it reflects 45% across c and 50% along c, a contrast of 5 points.", "The absorption of a small sphere of it in water has no strong, clear peak between 0.5 and 5 eV, but rises to 60 μm² per μm³ by 5 eV. The sphere's plasmon needs ε₁ near −3.5 and a small ε₂.", "From 3.91 eV to 4.95 eV, ε₁ is negative for one polarisation and positive for another, and that is the widest of several such stretches. But to count as hyperbolic it has to be larger in size than ε₂ in both, and no such range is 0.05 eV wide. Within that stretch it comes nearest at 4.04 eV, where ε is 1.0 + 9.9i across c and −2.1 + 13i along c."]}, "run_times": {"this_property": ["r²SCAN single point with independent-particle optics (10 atoms, 432 k-points, 132 bands, k·p interpolation between the k-points): 2.2 min on 4 vCPUs (AMD EPYC)."]}}